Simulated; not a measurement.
{"formula": "CaScSb", "space_group": "I4/mmm", "property": "optical response and colour of a metal", "method": {"name": "r²SCAN+rVV10", "program": "dft", "known_error": "In our tests on 21 metals, its reflectance near 633 nm missed the measured one by 4 percentage points in the median, but by 19 to 28 in copper, TiN and AuAl₂, and in an earlier test by 38 in VN."}, "notes": ["The spectrum is that of independent particles, without local fields or spin–orbit coupling. The free electrons' damping isn't calculated, but taken as 0.1 eV. The transitions between bands are smeared by 0.1 eV, and their lifetimes, which would smooth peaks and dips, are left out.", "A reflectance is a flat surface's at normal incidence, and the colour is that of its mirror reflection in daylight. They and ε are means over polarisations. The film is free-standing and has that mean ε, and the sunlight is AM1.5G. The sphere is far smaller than the wavelength, and a value for a range is a mean over photon energy. The dip is the lowest clear local minimum from 390 to 750 nm, and its place is only rough.", "These are the figures of the magnetic order that is given, and can change much with that order. The plasma energy and colour can be far off if the moments are false.", "The lowest plasmon is taken as the first energy at which ε₁ rises through zero with an ε₂ under 2, or under 5 if that zero is sharp. The strongest peak of energy loss can lie far higher. Over 8 eV ε₁ often grazes zero, so the plasmon can be many eV wide, and another zero could have counted. Its energy hasn't been tested against measurement.", "The remaining notes are on the crystal's structure and ground state.", "r²SCAN+rVV10 can give a metal moments that are too large, or that the real one lacks, and can choose the wrong order."], "caution": "The crystal's structure or ground state is in some doubt; see the notes after the results.", "values": {"unscreened_plasma_energy_of_free_electrons_eV": 2.4, "least_unscreened_plasma_energy_over_polarisations_eV": 1.16, "polarisation_of_plasmon_and_onset": "across c", "lowest_plasmon_eV": 13.46, "interband_onset_eV": null, "reflectance_percent": {"450 nm": 40, "550 nm": 32, "633 nm": 26, "650 nm": 25}, "permittivity_at_633_nm": {"ε1": 7.9, "ε2": 3.9}, "dip_in_reflectance": {"wavelength_nm": 670, "reflectance_percent": 24}, "interband_ε2": {"0.5 eV": 9.3, "0.75 eV": 8.0, "1 eV": 8.4, "1.25 eV": 8.7, "1.5 eV": 7.5, "2 eV": 4.0, "3 eV": 11, "5 eV": 7.8}, "colour_CIELAB": {"L*": 64, "a*": -4, "b*": -10, "C*": 10}, "sunlight_absorbed_by_an_opaque_piece_percent": 65, "daylight_through_a_10_nm_film_percent": 49, "width_of_hyperbolic_range_eV": 0.09, "absorption_of_a_small_sphere_in_water_um2_per_um3": {"400 to 700 nm": 9.8, "700 to 1350 nm": 8.0}, "mean_interband_ε2_from_800_to_2500_nm": 8.2}, "structure": {"cell": {"a": 4.506, "c": 16.161}, "sites": [["Ca", "4e", 0, 0, 0.1716], ["Sc", "4c", 0, 0.5, 0], ["Sb", "4e", 0, 0, 0.3712]], "relaxed_in": "r²SCAN+rVV10", "starting_structure": "a calculated one, made by putting other elements into a structure from the Materials Project or the Crystallography Open Database and relaxing it with the learned potential PET-OMat"}, "ground_state": {"method": "r²SCAN+rVV10", "program": "dft", "energy_above_hull_meV_per_atom": 0, "magnetic_order": "ferromagnetic", "kind_of_order_is_decided_in_this_method": false}, "notes_on_the_results": {"notes": ["The free electrons' plasma energy is 2.40 eV (2.8 across c and 1.2 along c). The plasmon is given for light polarised across c, where the crystal conducts best. That polarisation's ε₁ first rises through zero at 0.89 eV, but with an ε₂ of 9.6 that is too damped to count as a plasmon. The lowest zero that is sharp, or has little loss, is the plasmon at 13.46 eV.", "Up to 8 eV, the mean ε₂ of the transitions between bands has local peaks of 12 at 2.8 eV and 12 at 4.4 eV. For light polarised across c, the ε₂ of the transitions between bands is already over 1 at 0.3 eV, the lowest energy that is looked at, so no onset is given. A clear window, in which it stays under 1 just above the plasmon, is looked for only where the plasmon lies under 5 eV.", "Between 0.5 and 5 eV, a small sphere of it in water absorbs with its most prominent peak at 1.72 eV, where its cross-section for each volume is 10 μm² per μm³ and ε is 4.7 + 5.7i for the polarisation that absorbs most. By 5 eV that cross-section has risen further, to 57. The sphere's plasmon needs ε₁ near −3.5 and a small ε₂.", "From 0.36 eV to 0.45 eV the crystal is hyperbolic: ε₁ is negative for one polarisation and positive for another, and in both larger in size than ε₂. The loss matters least at 0.39 eV, where ε is −30 + 22i across c and 7.7 + 5.2i along c. Its lower end is set by the positive ε₁, and just beyond it ε is 5.5 + 6.3i along c. Its upper end is set by the negative ε₁, and just beyond it ε is −19 + 20i across c.", "The remaining notes are on the crystal's structure and ground state.", "The magnetic order is undecided, since the lowest states are too close to rank with confidence."]}, "run_times": {"this_property": ["r²SCAN+rVV10 single point with independent-particle optics (6 atoms, 512 k-points, 104 bands, k·p interpolation between the k-points, spin-polarised): 2.1 min on 4 vCPUs (AMD EPYC)."]}}